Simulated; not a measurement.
{"formula": "La2Rh2In3", "space_group": "C2/m", "property": "relaxed structure and formation energy", "method": {"name": "r²SCAN", "program": "dft", "known_error": "On alloys and other crystals with few anions or none in our tests, it missed measured formation enthalpies by 0.05 eV per atom and volumes by 1.5% on average. Its competing phases and elements may have used any of our builds. Put on one zero, their energies agreed within 0.13 meV per atom in nine of ten, but about one magnetic run in fifty ended in another state."}, "notes": ["A learned potential took the relaxation's first steps, and DFT finished it. No distortion of lower symmetry was looked for, except any that an order of spins or orbitals brings, so the crystal may be unstable against one.", "The hull is built from a list of measured and predicted phases of these elements, in the same method. Most of those were relaxed by a learned potential and then loosely by DFT, which in a few left the potential's cell as it was.", "In our tests the cohesive energies of 22 transition metals missed by 0.4 eV per atom on average, and a compound carries its elements' errors in proportion.", "The states at the Fermi level are averaged over about 0.1 eV.", "A label such as In1 counts that element's sites, in the structure's order.", "The formation energy is relative to double hcp La, fcc Rh and tetragonal In.", "Our list of phases has no other structure of this formula, so none was compared."], "structure": {"cell": {"a": 10.303, "b": 4.508, "c": 7.671, "beta": 112.85}, "sites": [["La", "4i", 0.3587, 0, 0.2186], ["Rh", "4i", 0.3716, 0, 0.7918], ["In", "2a", 0, 0, 0], ["In", "4i", 0.1363, 0, 0.4457]], "relaxed_in": "r²SCAN", "before_relaxation": {"source": "a calculated one from the Alexandria database", "space_group": "C2/m", "cell": {"a": 10.366, "b": 4.499, "c": 7.689, "beta": 112.38}, "sites": [["La", "4i", 0.357, 0, 0.2167], ["Rh", "4i", 0.3646, 0, 0.7951], ["In", "2a", 0, 0, 0], ["In", "4i", 0.1338, 0, 0.4448]]}}, "values": {"formation_energy_eV_per_atom": -0.738, "energy_above_hull_meV_per_atom": 56, "cohesive_energy_eV_per_atom": 4.44, "band_gap_eV": 0.0, "states_at_fermi_level_per_eV_per_atom": 0.61, "unenhanced_sommerfeld_coefficient_mJ_per_K2_per_mol_of_atoms": 1.43, "density_g_per_cm3": 8.38, "volume_Å3_per_atom": 23.45, "magnetic_order": "none", "dimensions_of_bonding": 3, "is_polar": false, "nearest_neighbours_Å": {"Rh–In": 2.78, "La–Rh": 2.81}, "neighbours": {"La": "4 Rh (1 at 2.81, 2 at 3.25 and 1 at 3.33 Å), 8 In at 3.37 to 3.53 Å and 2 La at 3.94 Å", "Rh": "5 In (2 at 2.78, 1 at 2.82 and 2 at 2.88 Å), 4 La (1 at 2.81, 2 at 3.25 and 1 at 3.33 Å) and 1 Rh at 3.26 Å", "In1": "4 Rh at 2.78 Å, 2 In at 3.15 Å and 6 La (2 at 3.41 and 4 at 3.45 Å) [distorted icosahedron]", "In2": "3 Rh (1 at 2.82 and 2 at 2.88 Å), 4 In (2 at 3.12, 1 at 3.15 and 1 at 3.23 Å) and 5 La (1 at 3.37, 2 at 3.41 and 2 at 3.53 Å)"}, "lowest_mixture_of_other_formulas": [{"formula": "LaRhIn2", "space_group": "Cmcm", "share_of_atoms": 0.571, "formation_energy_eV_per_atom": -0.772, "structure_is_from": "the Materials Project"}, {"formula": "LaRhIn", "space_group": "Pnma", "share_of_atoms": 0.429, "formation_energy_eV_per_atom": -0.824, "structure_is_by_analogy": true}], "energy_above_that_mixture_meV_per_atom": 56}, "notes_on_the_results": {"notes": ["No lower state came from starting with parallel or opposed spins. The first, coarse run had moments, which died in the relaxation."]}, "run_times": {"relaxation_and_ground_state": ["The learned potential PET-MAD, first guess at the structure, which DFT may not use (7 atoms): 9 s on 4 vCPUs (Intel Xeon).", "r²SCAN single point, 7 runs (7 atoms): from 9 s (192 k-points, light settings) to 40 s (240 k-points, spin-polarised, light settings) on 4 vCPUs, summing to 2.8 min.", "r²SCAN single point, 5 runs: from 9 s (7 atoms, 576 k-points) to 15 s (14 atoms, 96 k-points, spin-polarised, light settings) on 16 vCPUs (AMD EPYC), summing to 62 s.", "r²SCAN relaxation, 2 runs (7 atoms, 240 k-points, spin-polarised, 7 steps): 26 to 29 s each on 16 vCPUs (AMD EPYC).", "r²SCAN single point with band energies (7 atoms, 300 k-points, bands at 386 k-points): 13 s on 16 vCPUs (AMD EPYC).", "Together these used 47 vCPU-minutes."]}}